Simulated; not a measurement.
{"material": "amorphous Sb₃₇Ge₃₁Te₂₇Se₅", "nominal_atomic_percent": {"Ge": 31.0, "Sb": 37.0, "Se": 5.0, "Te": 27.0}, "how_its_cells_were_made": "A learned potential (a NEP) cooled 6 melts of about 100 atoms (starting temperature 1200 K) at 0.7 K/ps, under 0.3 GPa, and another, PET-MAD, annealed them. VASP, in r²SCAN+rVV10 without spin, then relaxed each glass's atoms and volume at 0 K. The melts were cooled under a load, which was chosen to bring six trial glasses near their measured densities. So fast a quench leaves more disorder than a real glass has, and the composition may really crystallise or unmix.", "cell": "Number 4 of 6. One cell's values scatter about the glass's.", "atoms_in_the_cell": {"Ge": 32, "Sb": 38, "Se": 5, "Te": 28}, "structure": {"method": "A learned potential's quench, last relaxed in r²SCAN+rVV10 by our DFT code.", "cubic_cell_side_angstrom": 14.771, "positions_angstrom": {"Ge": [[4.33, 7.12, 10.58], [13.94, 3.59, 0.99], [12.19, 2.8, 10.32], [8.86, 7.3, 0.31], [10.8, 6.26, 9.14], [10.55, 8.06, 10.84], [6.68, 9.78, 4.17], [14.22, 5.59, 11.97], [12.62, 0.12, 14.72], [11.45, 3.75, 0.89], [8.06, 8.4, 10.34], [10.17, 4.12, 10.16], [1.2, 9.54, 6.1], [6.91, 10.7, 6.51], [12.12, 7.06, 12.55], [8.62, 6.46, 2.64], [2.93, 13.48, 11.31], [3.26, 3.06, 11.17], [1.13, 9.55, 9.27], [6.17, 3.1, 6.99], [11.24, 7.63, 5.37], [2.84, 1.32, 5.16], [13.96, 14.22, 3.32], [3.62, 7.41, 4.4], [4.9, 11.24, 7.82], [6.77, 7.73, 13.85], [6.74, 4.71, 11.67], [10.55, 1.48, 0.48], [8.77, 1.85, 13.49], [6.52, 5.64, 3.79], [2.05, 11.49, 2.62], [9.03, 4.02, 12.32]], "Sb": [[9.52, 13.25, 13.41], [10.68, 11.87, 5.21], [0.37, 6.39, 3.1], [12.72, 8.83, 14.46], [11.08, 3.35, 6.51], [14.59, 3.65, 3.63], [9.71, 5.9, 6.74], [12.32, 7.06, 2.96], [8.55, 0.26, 11.36], [9.07, 12.15, 9.16], [4.94, 5.78, 13.33], [9.51, 10.55, 12.45], [2.94, 12.94, 7.03], [9.12, 2.44, 8.39], [3.75, 14.22, 0.33], [3.03, 10.41, 13.85], [12.49, 9.82, 6.4], [0.18, 1.45, 14.42], [12.06, 14.11, 6.33], [1.37, 0.32, 2.0], [14.62, 12.92, 5.51], [9.94, 12.5, 2.41], [10.07, 9.72, 0.37], [13.55, 3.46, 8.08], [4.48, 5.97, 2.05], [9.56, 0.58, 2.83], [8.79, 9.56, 8.03], [13.83, 10.53, 12.33], [4.49, 0.22, 8.55], [12.05, 1.21, 4.08], [8.34, 13.01, 6.41], [6.08, 1.94, 14.08], [10.46, 5.53, 13.92], [12.67, 9.44, 9.86], [10.64, 4.73, 3.23], [6.74, 9.84, 12.19], [10.9, 0.53, 9.7], [2.48, 2.76, 2.96]], "Se": [[6.56, 0.61, 7.04], [4.16, 11.84, 1.28], [6.42, 4.61, 0.44], [13.3, 3.26, 12.35], [3.61, 2.62, 7.01]], "Te": [[2.66, 5.19, 9.71], [5.82, 12.52, 9.87], [9.3, 8.75, 3.84], [12.02, 12.07, 9.12], [13.1, 12.71, 1.37], [1.4, 9.34, 1.08], [3.51, 10.11, 4.54], [1.73, 1.07, 10.45], [0.64, 0.72, 6.47], [1.44, 6.79, 5.88], [7.09, 3.2, 4.39], [12.18, 13.6, 12.49], [13.41, 6.19, 8.72], [5.8, 2.5, 10.58], [5.62, 13.96, 12.97], [1.11, 12.22, 9.5], [3.69, 8.89, 8.42], [14.07, 9.92, 4.06], [1.26, 8.68, 11.93], [5.64, 0.92, 1.92], [5.47, 8.57, 1.24], [3.05, 3.35, 13.7], [6.8, 6.19, 9.48], [0.18, 5.75, 14.74], [1.41, 12.77, 13.47], [7.2, 12.26, 3.13], [4.14, 13.93, 4.53], [5.72, 6.91, 5.93]]}}, "density": {"method": "The volume that VASP's r²SCAN+rVV10 gave after the learned potential's quench.", "known_error": "It was about 4% under the measured density in 32 chalcogenide glasses and films.", "g_per_cm3": 5.63}, "thermal_conductivity": {"method": "Calculated by the harmonic theory of Allen and Feldman, in r²SCAN+rVV10 without spin, by our plane-wave PAW DFT code. That relaxed the cell's atoms again at its volume, to 0.003 eV/Å, and found its force constants by perturbation theory, at 300 eV and Γ. They were interpolated to 4×4×4 wavevectors. The long-ranged forces of the Born charges are left out in this cell, where the filled and empty levels at that k-point, which may be a defect's, lie within 0.5 eV, and the levels there are smeared by 0.05 eV. A mode's diffusivity sums its couplings to the others by the heat flux, and we gave that sum's delta function a Gaussian's standard deviation of 0.32 meV, which is four spacings of the lower half of the modes. The modes have Bose–Einstein statistics, and the structure is frozen at every temperature. Anharmonicity, the long free paths of sound waves, any electrons' heat and a film's interfaces are left out.", "known_error": "It usually reads low, and it failed its check on changes. For about 35 chalcogenide glasses and films at room temperature, it gave a median of about 0.75 of the measured value, and 0.6 to 1.15 for eight in ten. Most bulk selenides read about 0.7, as did Ge₂Sb₂Te₅, the best-measured film, while one laboratory's films and two Te-rich glasses mostly read high. It followed the changes among bulk Ge–Ga–Se glasses, but among like tellurides it did worse than assuming none. Other temperatures are unchecked, and many such glasses soften or crystallise below 600 K.", "at_300_k_w_per_m_k": 0.153, "along_x_y_and_z_at_300_k_w_per_m_k": [0.149, 0.156, 0.155], "by_temperature_w_per_m_k": {"100 K": 0.143, "150 K": 0.149, "200 K": 0.151, "250 K": 0.153, "300 K": 0.153, "400 K": 0.154, "500 K": 0.154, "600 K": 0.154}}, "run_times": ["r²SCAN+rVV10 relaxation, perturbation theory and Allen–Feldman sums in our DFT code (103 atoms): 3,139 s on 16 vCPUs (AMD EPYC)."]}